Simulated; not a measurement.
{"formula": "Fe4Pd5Ag", "space_group": "P4/mmm", "property": "magnetocrystalline anisotropy and orbital moments", "method": {"name": "r²SCAN with spin–orbit coupling, in the projected form, by second variation, summed by tetrahedra", "program": "dft", "known_error": "On 20 ferromagnetic metals in our tests, given their measured structures and orders, it had the measured easy direction for 16 and the anisotropy constant within a factor of two for 10, but another order can reverse its sign. r²SCAN has no unique form for spins that can tilt. On 60 random magnets with small cells, in the DFT code but with smearing, older PAW data and coarser k-meshes, the spin–orbit part in its multicollinear form, which we trust less, differed from the projected form's by a median of 21%, and had the other sign for 6. In the projected form, second variation came within 10% of self-consistent runs for 56 of the 58 of those that had both."}, "notes": ["These values belong to the calculated collinear order, which may well not be the real one, and another order would have others.", "The anisotropy is for 0 K, and includes the dipolar energy. We haven't tested the orbital moments against measurements.", "An element's sites are numbered as they come in the structure.", "The remaining notes are on the crystal's structure and ground state.", "r²SCAN puts the magnetic metals Cr, Fe and Co too low in energy beside many of their compounds, so one that has been made can seem unstable, most of all where that element is among its competing phases.", "r²SCAN can give a metal moments that are too large, or that the real one lacks, and can choose the wrong order."], "caution": "The crystal's structure or ground state is in some doubt; see the notes after the results.", "structure": {"cell": {"a": 2.742, "c": 18.876}, "sites": [["Fe", "2g", 0, 0, 0.0976], ["Fe", "2g", 0, 0, 0.293], ["Pd", "1c", 0.5, 0.5, 0], ["Pd", "2h", 0.5, 0.5, 0.1952], ["Pd", "2h", 0.5, 0.5, 0.3872], ["Ag", "1b", 0, 0, 0.5]], "relaxed_in": "r²SCAN", "starting_structure": "a calculated one from the Alexandria database"}, "values": {"anisotropy_constant_MJ_per_m3": -0.071, "anisotropy_energy_meV_per_magnetic_atom": -0.016, "easy_plane_at_right_angles_to": "c", "direction_is_clear_of_the_k_point_error": true, "field_that_turns_it_out_of_the_plane_T": 0.15, "spin_magnetisation_T": 1.17, "orbital_moments_μB": {"spins along c": {"Fe1": 0.066, "Fe2": 0.063, "Pd1": 0.032, "Pd2": 0.033, "Pd3": 0.024}, "spins along a": {"Fe1": 0.057, "Fe2": 0.054, "Pd1": 0.035, "Pd2": 0.035, "Pd3": 0.03}}}, "ground_state": {"method": "r²SCAN", "program": "dft", "energy_above_hull_meV_per_atom": 14, "magnetic_order": "ferromagnetic", "kind_of_order_is_decided_in_this_method": false}, "notes_on_the_results": {"notes": ["Spin–orbit coupling is added to the collinear state by second variation. In r²SCAN the spin moments within atomic spheres are Fe1 3.29, Fe2 3.31, Pd1 0.37, Pd2 0.38, Pd3 0.27 μB. The magnetic atoms are taken to be those of Fe1 and Fe2.", "The spins lie in the plane at right angles to c. Along c they cost 0.0158 meV per magnetic atom more, so K = −0.071 MJ/m³, to within about 0.009 from the k-points and how they are summed.", "In meV per magnetic atom, the energy along a less that along c is made of +0.054 from spin–orbit coupling in second variation with smearing, +0.002 from removing the smearing and −0.072 from the dipolar fields between the atoms (without a sample's shape). Half the change in each element's spin–orbit energy is Fe +0.067, Pd −0.021, Ag +0.002. That splits what two elements cause together equally between them, and would add up to the first part if second order were exact.", "Orbital moments are means over a site's atoms, projected on orthogonalised (Löwdin) atomic orbitals, in second variation, and positive where parallel to the atom's spin.", "As a magnet it has no easy axis, and so no magnetic hardness.", "The dipolar part is summed over the spin density of the run without spin–orbit coupling. It leaves out each atom's field on itself, taking an atom to be all the points that lie nearest to it. With touching spheres as the atoms, it would be −0.070 meV per magnetic atom, in place of −0.072.", "In its projected form, r²SCAN sees the spin density only along the direction that is being tested, so a tilt of the spins away from that direction has no exchange field.", "The finest k-mesh has 2,592 points. The directions' energies are summed on it by tetrahedra, which have no smearing but converge more slowly with the k-mesh. The density, the spin and orbital moments and the elements' shares have a Gaussian smearing of 0.1 eV. The PAW data and the cutoff, of 561 eV, are the defaults of the DFT code.", "The remaining notes are on the crystal's structure and ground state.", "The magnetic order is undecided, since the lowest states are too close to rank with confidence."]}, "run_times": {"this_property": ["r²SCAN single point (10 atoms, 324 k-points, spin-polarised): 25 s on 4 vCPUs (Intel Xeon).", "NumPy and SciPy, dipolar sum over the spin density: 4 s on 4 vCPUs (Intel Xeon).", "r²SCAN single point with force-theorem magnetic anisotropy, continued from the converged state, 2 runs (10 atoms, 324 k-points, spin-polarised): 90 s and 5.6 min (2,592-point k-mesh for the non-self-consistent bands) on 4 vCPUs (Intel Xeon).", "Together these used 30 vCPU-minutes."]}}